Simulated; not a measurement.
{"formula": "Ba4Bi2O", "space_group": "I4/mmm", "property": "surface energy and band edges", "of": {"face": "(1 0 1)", "terminations": ["BaO, with Ba at 0.86 Å beneath it as cut", "Ba, with Bi at 0.98 Å beneath it as cut"]}, "method": {"name": "r²SCAN+rVV10 on a slab", "program": "dft"}, "notes": ["The cut breaks 11.8 Ba–Bi (3.68 to 3.78 Å) and 3.9 Ba–O (2.64 to 3.13 Å) bonds per nm², for the two new faces together.", "The slab's two sides differ, so its energy and stress are their means, and any pair of numbers is in the order of the terminations.", "The slab is bare and stoichiometric. A learned potential (PET-OMat) chose its cut and starting positions, from which r²SCAN+rVV10 relaxed it, with its middle held.", "The values leave out spin–orbit coupling.", "The remaining notes are on the crystal's structure and ground state.", "The ground state's two gaps alone don't show whether spin–orbit coupling has inverted the bands.", "Without spin–orbit coupling, the gap in r²SCAN+rVV10 of a compound of Pb, Bi or Po can be far wider than the real one, as it is in PbTe and Bi₂Te₃.", "With spin–orbit coupling a gap in r²SCAN+rVV10 is usually too narrow, unless the bands are inverted, so it needn't be nearer the real one than the gap without."], "caution": "Some of these results are doubtful; see the notes after them.", "values": {"mean_surface_energy_J_per_m2": null, "ionisation_energy_eV": null, "electron_affinity_eV": null}, "structure": {"cell": {"a": 5.285, "c": 18.475}, "sites": [["Ba", "4c", 0, 0.5, 0], ["Ba", "4e", 0, 0, 0.1693], ["Bi", "4e", 0, 0, 0.3615], ["O", "2a", 0, 0, 0]], "relaxed_in": "r²SCAN+rVV10", "starting_structure": "a calculated one from the Open Quantum Materials Database", "slab": {"atoms": 28, "thickness_A": 20.3, "surface_cell": {"a": 5.29, "b": 9.96, "gamma": 105.4}}}, "ground_state": {"method": "r²SCAN+rVV10", "program": "dft", "energy_above_hull_meV_per_atom": 0, "magnetic_order": "none"}, "notes_on_the_results": {"notes": ["More than 3.5 Å below the face, neighbouring atoms move 0.5 Å against each other as the slab relaxes, so it may no longer be a piece of this crystal. So its figures are unreliable, and none is given as a value."], "on_the_method": {"known_error": "None applies, since it gives no value."}}, "run_times": {"this_property": ["The learned potential PET-OMat, first guess at the structure, which DFT may not use (7 atoms): 7 s on 4 vCPUs (AMD EPYC).", "The learned potential PET-OMat, screening and relaxations of candidate slabs, 3 runs (at most 128 atoms): from 49 s (1 face) to 3.1 min (14 faces) on 16 vCPUs (AMD EPYC), summing to 5.2 min.", "r²SCAN+rVV10 relaxation in a fixed cell, 10 runs (cell with vacuum): from 13 s (14 atoms, 25 k-points, 6 steps) to 2.5 min (84 atoms, 6 k-points, 7 steps) on 16 vCPUs (AMD EPYC), summing to 13 min.", "r²SCAN+rVV10 single point, 5 runs: from 14 s (14 atoms, 16 k-points, cell with vacuum) to 29 s (14 atoms, 84 k-points) on 4 vCPUs (AMD EPYC), summing to 1.7 min.", "r²SCAN+rVV10 single point, 12 runs: from 8 s (14 atoms, 81 k-points) to 2.0 min (84 atoms, 9 k-points, cell with vacuum) on 16 vCPUs (AMD EPYC), summing to 9.3 min.", "r²SCAN+rVV10 single point with band energies, 5 runs (cell with vacuum): from 20 s (21 atoms, 36 k-points, bands at 17 k-points) to 4.0 min (84 atoms, 9 k-points, bands at 14 k-points) on 16 vCPUs (AMD EPYC), summing to 11 min.", "r²SCAN+rVV10 single point with band energies, 2 runs (7 atoms, bands at 1 k-point): 6 s (64 k-points) and 7 s (75 k-points) on 4 vCPUs (AMD EPYC).", "HSE06 single point with band energies (7 atoms, 75 k-points, bands at 2 k-points): 19 s on 16 vCPUs (AMD EPYC).", "HSE06 single point, 2 runs (cell with vacuum): 23 s (14 atoms, 16 k-points) and 4.3 min (56 atoms, 4 k-points) on 16 vCPUs (AMD EPYC).", "Together these used 12 vCPU-hours.", "These runs were for 5 cuts of its faces together."]}}